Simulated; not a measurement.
{"material": "amorphous Zr₉₀Al₁₀ oxynitride with 35% N", "family": "amorphous high-κ oxides", "design": {"base": "Zr", "second": "Al", "second_percent": 10, "third": null, "third_percent": 0, "fourth": null, "fourth_percent": 0, "nitrogen": 35}, "nominal_atomic_percent": {"Al": 3.76, "N": 21.84, "O": 40.56, "Zr": 33.84}, "method": "One cell of this glass, which learned potentials quenched from the melt and DFT then relaxed. One cell's values scatter about the glass's. Springs kept the hot anions from pairing. So fast a quench leaves more disorder than a real glass has, and the composition may really crystallise or unmix. VASP then calculated the cells in r²SCAN+rVV10 at one k-point, without spin. A cell counts as relaxed if no force is over 0.15 eV/Å. A learned potential proposes how the ions follow a strain or a field, and directions in which it slides are pinned. That can leave one cell's modulus a fifth too high. The moduli are Voigt's averages, an upper bound. Neighbours are counted within 1.32 times the cation's usual distance to its three nearest anions, and their means are over the cations. The mean bond length averages each kind of bond's median. The formation energy is from the elements' crystals and molecules, whose runs had their own cutoff and k-meshes, with no correction. The electrons' responses are plain r²SCAN's. The spectrum is of independent electrons on a finer mesh, with the empty bands raised by HSE06's shift. Tauc's line is fitted where α is 30,000 to 200,000 per cm, and no gap is given where it ends well below the cells' lowest transitions. The index is at 633 nm, from ε∞ in a finite field, with that spectrum's dispersion.", "check_against_measurements": {"summary": "Against measurements on dense films and bulk glasses of oxides and oxynitrides, this method's mean error, and its root-mean-square error in a change, were: density 1% low and 5% (45 cases); Young's modulus 18% low and 21% (29 cases); index 1% high and 3% (34 cases); dielectric constant κ 3% low and 37% (76 cases); Tauc gap 13% low and 23% (31 cases, and 1 with no value). Over amorphous materials of all sorts, they were 1% high and 2% for 50 bond lengths, and 1% high and 13% for 53 coordination numbers. No formation energy or thermal conductivity was compared.", "properties": {"density": {"bar": "met", "least_change_taken_as_resolved": "12%"}, "Young's modulus": {"bar": "missed, with an error in a change of 21% (23% among films), against a bar of 11% and 64% for predicting no change", "least_change_taken_as_resolved": "26%"}, "refractive index": {"bar": "missed, with an error in a change of 4.1% among films, against a bar of 3.5% and 19% for predicting no change", "least_change_taken_as_resolved": "7%"}, "dielectric constant κ": {"bar": "missed, with an error in a change of 37% (45% among films), against a bar of 15% and 90% for predicting no change", "least_change_taken_as_resolved": "57%"}, "Tauc gap": {"bar": "missed, with an error in a change of 23%, against a bar of 9% and 39% for predicting no change", "least_change_taken_as_resolved": "26%"}, "mean bond length": {"bar": "missed, with an error in a change of 2.7% among films, against a bar of 2% and 22% for predicting no change", "least_change_taken_as_resolved": "4%"}, "mean coordination number": {"bar": "missed, with an error in a change of 13% (15% among films), against a bar of 10% and 69% for predicting no change", "least_change_taken_as_resolved": "17%"}}}, "known_limit": "In the comparison with measurements, five of nine films with much La or Zr had a calculated κ of 1.6 to 1.8 times the measured one, though two of LaLuO₃ had a third too little. So a rise in κ that comes from adding either may not be real.", "atoms_in_the_cell": {"Al": 4, "N": 22, "O": 41, "Zr": 34}, "density_g_per_cm3": 5.528, "youngs_modulus_gpa": 152.303, "mean_coordination": 5.947, "mean_bond_length_angstrom": 2.128, "formation_energy_ev_per_atom": -2.88, "static_dielectric_constant": 31.295, "refractive_index": 2.472, "tauc_gap_ev": 3.271, "bulk_modulus_gpa": 128.288, "shear_modulus_gpa": 58.482, "electronic_dielectric_constant": 5.737, "hse06_gap_between_levels_at_gamma_ev": 3.495, "failures": [], "structure_from_the_learned_potential": {"cubic_cell_side_angstrom": 10.763, "positions_angstrom": {"Al": [[8.804, 5.477, 9.359], [3.916, 3.427, 4.28], [7.089, 8.848, 8.744], [4.04, 4.605, 1.809]], "N": [[6.277, 10.165, 4.309], [0.1, 9.026, 10.053], [5.41, 7.485, 4.317], [5.905, 4.652, 1.395], [7.167, 8.955, 6.871], [4.445, 1.128, 10.262], [1.051, 0.242, 4.87], [4.543, 7.067, 7.055], [9.986, 6.46, 10.439], [3.0, 2.097, 7.555], [1.115, 0.059, 7.62], [4.831, 4.475, 6.159], [3.69, 3.674, 0.207], [6.453, 1.832, 1.5], [4.753, 6.314, 9.65], [3.848, 1.475, 4.75], [7.789, 7.249, 1.604], [1.328, 0.76, 2.057], [2.337, 3.869, 5.242], [8.481, 7.696, 4.213], [1.67, 1.815, 10.132], [2.964, 9.57, 10.401]], "O": [[8.916, 0.629, 7.305], [10.247, 5.236, 4.528], [9.773, 8.618, 7.714], [4.132, 0.265, 2.148], [1.036, 4.374, 10.071], [8.76, 4.428, 1.55], [5.484, 9.036, 9.43], [0.639, 4.054, 1.789], [6.859, 9.933, 1.33], [9.271, 1.813, 1.623], [5.782, 3.095, 3.989], [7.629, 7.318, 9.502], [7.091, 4.87, 9.599], [3.219, 3.19, 2.653], [2.192, 5.053, 7.892], [1.919, 7.648, 7.475], [5.008, 3.53, 8.559], [9.425, 3.758, 9.508], [7.137, 6.138, 6.511], [4.314, 5.22, 3.619], [7.825, 3.545, 6.807], [10.429, 2.795, 6.847], [9.698, 1.226, 9.904], [0.214, 2.769, 4.25], [7.181, 1.839, 9.63], [7.785, 4.818, 4.051], [2.126, 6.494, 4.526], [0.001, 6.906, 2.404], [9.57, 6.052, 7.775], [9.952, 9.569, 1.756], [1.965, 6.978, 10.036], [8.435, 2.172, 4.161], [3.262, 9.087, 4.833], [8.184, 9.845, 9.766], [2.723, 5.916, 1.912], [6.329, 1.124, 6.603], [9.236, 10.402, 4.266], [0.105, 8.237, 5.505], [2.076, 8.835, 2.545], [5.022, 7.897, 1.67], [3.648, 9.7, 7.423]], "Zr": [[8.972, 5.996, 2.75], [0.299, 7.265, 8.744], [10.174, 10.399, 8.66], [9.048, 8.266, 0.241], [1.015, 5.849, 0.659], [1.421, 2.021, 6.074], [7.448, 3.306, 2.516], [1.667, 9.363, 6.308], [2.839, 0.399, 8.843], [10.233, 8.63, 3.695], [6.029, 5.518, 4.82], [9.26, 3.618, 5.35], [6.21, 6.385, 0.314], [5.705, 3.097, 10.537], [2.638, 10.76, 3.672], [3.535, 7.364, 3.244], [5.075, 8.765, 6.02], [6.714, 8.508, 2.97], [3.615, 7.837, 8.938], [8.716, 7.43, 6.364], [4.851, 2.424, 6.715], [7.948, 0.74, 0.443], [10.33, 1.108, 3.321], [2.96, 5.706, 6.265], [7.717, 10.681, 5.767], [1.27, 9.726, 0.884], [1.27, 4.687, 3.697], [2.731, 3.574, 9.14], [4.866, 10.073, 0.334], [5.533, 1.085, 3.445], [8.568, 2.422, 8.239], [3.012, 1.835, 0.983], [5.723, 5.462, 7.996], [10.698, 2.832, 0.128]]}}, "structure_relaxed_by_dft": {"cubic_cell_side_angstrom": 10.783, "positions_angstrom": {"Al": [[9.04, 5.317, 9.125], [3.931, 3.439, 4.31], [7.084, 8.894, 8.817], [4.004, 4.622, 1.792]], "N": [[6.244, 10.188, 4.404], [0.094, 8.953, 10.089], [5.393, 7.458, 4.372], [5.852, 4.48, 1.354], [7.177, 8.984, 6.927], [4.392, 1.128, 10.385], [1.063, 0.296, 4.923], [4.568, 7.031, 7.149], [10.012, 6.381, 10.29], [3.028, 2.056, 7.62], [1.148, 0.006, 7.678], [4.846, 4.439, 6.142], [3.623, 3.66, 0.237], [6.539, 1.764, 1.552], [4.979, 6.301, 9.734], [3.915, 1.524, 4.824], [7.653, 7.256, 1.61], [1.299, 0.769, 2.104], [2.35, 3.891, 5.302], [8.507, 7.764, 4.172], [1.642, 1.787, 10.159], [2.922, 9.575, 10.494]], "O": [[8.995, 0.564, 7.319], [10.292, 5.302, 4.398], [9.869, 8.608, 7.689], [4.112, 0.392, 2.217], [1.038, 4.353, 10.088], [8.556, 4.649, 1.387], [5.467, 9.098, 9.501], [0.5, 4.146, 1.781], [6.817, 9.948, 1.38], [9.296, 1.982, 1.635], [5.8, 3.15, 3.926], [7.712, 7.409, 9.534], [7.311, 4.873, 9.393], [3.098, 3.266, 2.712], [2.224, 5.049, 7.958], [1.961, 7.605, 7.416], [5.082, 3.49, 8.606], [9.514, 3.621, 9.375], [7.154, 6.173, 6.455], [4.317, 5.253, 3.572], [7.891, 3.617, 6.822], [10.442, 2.764, 6.822], [9.731, 1.159, 9.965], [0.256, 2.826, 4.27], [7.223, 1.755, 9.723], [7.815, 4.844, 4.015], [2.096, 6.485, 4.573], [10.567, 7.187, 2.074], [9.699, 6.012, 7.586], [9.772, 9.818, 1.679], [2.018, 6.95, 10.024], [8.483, 2.256, 4.18], [3.263, 9.106, 4.859], [8.221, 9.854, 9.825], [2.655, 5.947, 1.942], [6.504, 1.236, 6.751], [9.252, 10.498, 4.297], [0.095, 8.304, 5.422], [1.857, 8.883, 2.675], [4.739, 8.372, 1.934], [3.673, 9.688, 7.456]], "Zr": [[8.979, 6.072, 2.764], [0.357, 7.26, 8.705], [10.201, 10.377, 8.712], [9.081, 8.187, 0.232], [0.984, 5.854, 0.617], [1.429, 2.038, 6.122], [7.478, 3.341, 2.46], [1.659, 9.346, 6.323], [2.857, 0.335, 8.87], [10.237, 8.776, 3.63], [6.036, 5.472, 4.78], [9.318, 3.705, 5.357], [6.606, 6.023, 0.208], [5.633, 2.845, 10.593], [2.62, 0.002, 3.706], [3.488, 7.402, 3.304], [5.102, 8.734, 6.072], [6.636, 8.55, 2.987], [3.725, 7.76, 9.035], [8.755, 7.465, 6.319], [4.864, 2.394, 6.748], [8.066, 0.648, 0.539], [10.331, 1.201, 3.347], [2.939, 5.723, 6.319], [7.733, 10.699, 5.806], [1.224, 9.729, 0.904], [1.353, 4.664, 3.68], [2.732, 3.535, 9.184], [4.846, 10.021, 0.454], [5.571, 1.109, 3.471], [8.47, 2.314, 8.192], [2.922, 1.855, 1.033], [5.796, 5.419, 7.966], [10.695, 2.813, 0.081]]}}, "run_times": ["melt and quench on the learned potential PET-MAD-S 1.6 (with VASP's single points, to correct its pressure), 6 runs (96 to 101 atoms): 4,256 to 7,794 s each on 4 vCPUs (AMD EPYC, Intel Xeon).", "r²SCAN+rVV10 relaxation in VASP, 6 runs (96 to 101 atoms): 398 to 1,040 s each on 16 vCPUs (AMD EPYC, Intel Xeon).", "r²SCAN response to a field in VASP, 4 runs (96 to 101 atoms): 1,545 to 2,764 s each on 16 vCPUs (AMD EPYC, Intel Xeon).", "r²SCAN+rVV10 force constants in VASP, 4 runs (96 to 101 atoms): 500 to 803 s each on 16 vCPUs (AMD EPYC, Intel Xeon).", "r²SCAN+rVV10 elastic constants in VASP, 6 runs (96 to 101 atoms): 612 to 1,096 s each on 16 vCPUs (AMD EPYC, Intel Xeon).", "HSE06 levels in VASP, 4 runs (96 to 101 atoms): 222 to 673 s each on 16 vCPUs (AMD EPYC, Intel Xeon).", "r²SCAN optical spectrum in VASP, 4 runs (96 to 101 atoms): 769 to 1,023 s each on 16 vCPUs (AMD EPYC)."]}